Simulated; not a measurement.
{"formula": "Tl2CeNpSe4", "space_group": "P2/m", "property": "a calculation that gave no result", "of": {"calculation": "an absorption spectrum", "settings": {"gap": "HSE06", "wavelength": 589, "thickness": 500}}, "method": {"name": "an absorption spectrum, for the crystal as relaxed in r²SCAN+rVV10", "program": "dft"}, "notes": ["The remaining notes are on the crystal's structure and ground state.", "r²SCAN leaves the 4f electron of trivalent Ce at the Fermi level, which can make an insulator a metal. A partly filled 4f shell has several states in r²SCAN, and a calculation can end in one that is up to 0.1 eV per atom above the lowest.", "A partly filled 5f shell has several states in r²SCAN, and a calculation can end in one that is up to 0.1 eV per atom above the lowest, with another gap and another ranking of the magnetic orders.", "The ground state's moments on neptunium are the spins alone, without the orbital moments that spin–orbit coupling brings. The real moments on neptunium, and their order, may be quite different, or they may vanish.", "The ground state leaves out spin–orbit coupling, which may narrow its gap.", "r²SCAN+rVV10 can choose the wrong magnetic order, or give one to a crystal that really has none."], "caution": "The crystal's structure or ground state is in some doubt; see the notes after the results.", "structure": {"cell": {"a": 7.453, "b": 4.301, "c": 8.015, "beta": 108.03}, "sites": [["Tl", "1a", 0, 0, 0], ["Tl", "1e", 0.5, 0.5, 0], ["Ce", "1f", 0, 0.5, 0.5], ["Np", "1g", 0.5, 0, 0.5], ["Se", "2m", 0.2406, 0, 0.7122], ["Se", "2n", 0.2662, 0.5, 0.2895]], "relaxed_in": "r²SCAN+rVV10", "starting_structure": "a calculated one from the Alexandria database"}, "ground_state": {"method": "r²SCAN+rVV10", "program": "dft", "energy_above_hull_meV_per_atom": 0, "magnetic_order": "ferrimagnetic"}, "notes_on_the_results": {"notes": ["The electrons settled in another state when the spectrum was calculated.", "The remaining notes are on the crystal's structure and ground state.", "Beside the open 4f shell of trivalent Ce, the gap in r²SCAN+rVV10 usually opens at the 4f levels, and one of this size was typically a third of HSE06's in our tests."]}, "run_times": {"this_calculation": ["r²SCAN+rVV10 single point with independent-particle optics, with its SCF unconverged, 2 runs (16 atoms, 84 k-points, 134 empty bands, spin-polarised): 11 to 32 min each on 16 vCPUs.", "r²SCAN+rVV10 single point with independent-particle optics (16 atoms, 84 k-points, 134 empty bands, k·p interpolation between the k-points, spin-polarised): 75 min on 32 vCPUs (Intel Xeon).", "Together these used 51 vCPU-hours."]}}